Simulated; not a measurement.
{"material": "amorphous Ge₄₀Se₆₀", "nominal_atomic_percent": {"Ge": 40.0, "Se": 60.0}, "how_its_cells_were_made": "A learned potential (a NEP) cooled 6 melts of about 100 atoms (starting temperature 1200 K) at 0.7 K/ps, under 0.3 GPa, and another, PET-MAD, annealed them. VASP, in r²SCAN+rVV10 without spin, then relaxed each glass's atoms and volume at 0 K. The melts were cooled under a load, which was chosen to bring six trial glasses near their measured densities. So fast a quench leaves more disorder than a real glass has, and the composition may really crystallise or unmix.", "cell": "Number 5 of 6. One cell's values scatter about the glass's.", "atoms_in_the_cell": {"Ge": 40, "Se": 60}, "structure": {"method": "A learned potential's quench, last relaxed in r²SCAN+rVV10 by our DFT code.", "cubic_cell_side_angstrom": 14.278, "positions_angstrom": {"Ge": [[7.35, 5.07, 6.77], [0.45, 11.26, 13.34], [8.89, 11.28, 10.17], [7.11, 14.15, 2.91], [1.0, 0.21, 6.59], [12.33, 5.16, 2.95], [13.5, 6.34, 12.0], [3.74, 0.74, 10.69], [3.57, 13.9, 14.0], [6.83, 0.27, 11.28], [4.45, 5.44, 5.07], [1.98, 7.87, 10.44], [3.99, 13.16, 4.8], [11.61, 8.9, 13.26], [13.41, 7.89, 2.39], [8.34, 9.89, 2.66], [4.8, 11.12, 2.08], [9.62, 11.67, 5.36], [7.97, 2.71, 0.72], [7.55, 9.09, 12.89], [4.4, 6.09, 8.27], [1.71, 11.05, 6.5], [11.81, 9.52, 3.8], [0.59, 0.81, 12.18], [3.14, 2.14, 4.92], [2.78, 4.32, 11.12], [8.31, 13.11, 12.93], [5.56, 8.72, 0.06], [0.88, 9.74, 9.19], [12.23, 2.22, 1.85], [5.35, 6.82, 11.57], [12.0, 3.45, 10.35], [9.07, 13.77, 6.87], [9.37, 8.33, 5.62], [8.78, 3.08, 11.9], [0.35, 13.93, 1.09], [1.7, 6.62, 3.99], [11.91, 9.21, 10.81], [9.39, 2.72, 4.06], [12.34, 0.91, 8.61]], "Se": [[2.54, 2.41, 9.56], [0.45, 9.07, 6.95], [0.3, 12.57, 5.36], [2.49, 11.45, 8.72], [11.75, 2.91, 4.32], [11.92, 6.6, 13.73], [3.18, 7.38, 5.69], [9.55, 1.5, 13.58], [4.29, 3.98, 6.94], [4.15, 10.55, 13.99], [9.39, 0.44, 3.17], [7.29, 4.26, 13.34], [2.96, 4.66, 3.32], [12.28, 3.23, 8.0], [10.6, 11.55, 3.11], [7.15, 12.16, 1.6], [1.54, 8.27, 2.31], [7.81, 12.06, 8.26], [8.94, 4.21, 2.25], [0.22, 14.23, 8.82], [9.34, 6.65, 7.16], [1.17, 7.52, 12.65], [6.04, 1.61, 1.66], [13.74, 6.39, 4.74], [5.36, 13.78, 9.51], [8.24, 2.82, 6.06], [6.66, 6.01, 4.59], [9.88, 9.2, 9.61], [0.74, 2.28, 5.58], [4.99, 1.52, 12.55], [4.64, 6.59, 13.81], [4.22, 8.67, 10.54], [7.68, 10.05, 5.22], [7.84, 2.04, 10.03], [1.61, 11.97, 1.2], [11.17, 9.87, 6.25], [13.37, 10.97, 10.2], [5.24, 4.8, 10.35], [11.42, 13.39, 7.46], [10.3, 12.6, 11.43], [12.76, 7.18, 9.89], [1.94, 5.83, 9.16], [12.96, 10.11, 0.5], [5.81, 8.74, 2.39], [9.49, 9.58, 14.17], [3.61, 10.81, 5.06], [3.39, 0.09, 6.82], [11.67, 1.19, 10.9], [2.37, 13.3, 11.73], [14.01, 3.99, 1.69], [13.92, 4.04, 11.69], [10.18, 4.79, 11.01], [6.32, 13.63, 5.08], [3.15, 0.17, 3.07], [13.3, 13.47, 13.4], [13.39, 0.25, 2.91], [6.94, 11.05, 11.62], [7.64, 7.35, 11.31], [1.77, 1.42, 0.2], [10.05, 7.74, 3.42]]}}, "density": {"method": "The volume that VASP's r²SCAN+rVV10 gave after the learned potential's quench.", "known_error": "It was about 4% under the measured density in 32 chalcogenide glasses and films.", "g_per_cm3": 4.36}, "thermal_conductivity": {"method": "Calculated by the harmonic theory of Allen and Feldman, in r²SCAN+rVV10 without spin, by our plane-wave PAW DFT code. That relaxed the cell's atoms again at its volume, to 0.003 eV/Å, and found its force constants by perturbation theory, at 300 eV and Γ. They were interpolated to 4×4×4 wavevectors, with the long-ranged forces of the Born charges. A mode's diffusivity sums its couplings to the others by the heat flux, and we gave that sum's delta function a Gaussian's standard deviation of 0.41 meV, which is four spacings of the lower half of the modes. The modes have Bose–Einstein statistics, and the structure is frozen at every temperature. Anharmonicity, the long free paths of sound waves, any electrons' heat and a film's interfaces are left out.", "known_error": "It usually reads low, and it failed its check on changes. For about 35 chalcogenide glasses and films at room temperature, it gave a median of about 0.75 of the measured value, and 0.6 to 1.15 for eight in ten. Most bulk selenides read about 0.7, as did Ge₂Sb₂Te₅, the best-measured film, while one laboratory's films and two Te-rich glasses mostly read high. It followed the changes among bulk Ge–Ga–Se glasses, but among like tellurides it did worse than assuming none. Other temperatures are unchecked, and many such glasses soften or crystallise below 600 K.", "at_300_k_w_per_m_k": 0.173, "along_x_y_and_z_at_300_k_w_per_m_k": [0.197, 0.168, 0.155], "by_temperature_w_per_m_k": {"100 K": 0.153, "150 K": 0.164, "200 K": 0.169, "250 K": 0.171, "300 K": 0.173, "400 K": 0.175, "500 K": 0.175, "600 K": 0.176}}, "dielectric_response": {"method": "Perturbation theory in r²SCAN+rVV10 by our DFT code, on one shifted k-point, with the ions' part from the harmonic modes at Γ. One soft mode can dominate that part in a cell.", "known_error": "These weren't checked against measurements, and defect levels in a quenched cell's gap can inflate them. In 99 chalcogenide cells the electronic constant was a median 6% above that of a method in VASP, and the static one 9%.", "electronic_dielectric_constant": 7.69, "static_dielectric_constant": 16.5, "mean_born_charges_e": {"Ge": 2.31, "Se": -1.54}}, "run_times": ["r²SCAN+rVV10 relaxation, perturbation theory with a field and Allen–Feldman sums in our DFT code (100 atoms): 1,141 s on 16 vCPUs (AMD EPYC)."]}